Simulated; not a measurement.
{"material": "Tl(0001) on BAs(110) (zinc blende structure)", "family": "metal films on covalent crystals", "design": {"metal": "Tl(0001)", "substrate": "BAs(110)"}, "interface": "Tl(0001) on BAs(110) (zinc blende structure)", "metal_structure": "hcp", "model": "A clean film on a clean face, at 0 K. It is strained to a common cell with at least six of its atoms to a layer, and never to a smaller one or a multiple of that, even where the two lattices match, so it usually meets the face at many different sites. The work of adhesion is the work to part them, or twice the metal's surface energy if that is less. The contact angle follows from it by the Young–Dupré equation.", "method": "r²SCAN+rVV10 with PAW at 450 eV, in the DFT code. The learned potential PET-MAD searched for the face's reconstruction and the film's placing, and DFT relaxed the lowest that it found, with the ceramic's lower half held and the film's outer layers rigid. There is no dipole correction. Each material's crystal and surface energy, and an insulator's band edges, were calculated once beforehand, and aren't among this design's timed runs.", "check_against_measurements": {"summary": "This method failed its check. The work of adhesion was compared with published wetting, mostly read at second hand. Nearly all is of liquid drops, whose works were divided by 0.78, the median ratio of the liquids' measured tensions to the calculated surface energies. On 27 pairs, changes were 0.65 J/m² off, where 0.45 was allowed and predicting none gives 0.61, and the values were 0.7 J/m² too high on average, perhaps because the measured faces were oxidised. Changes of metal on one crystal were 0.44 off, against 0.70, and changes of crystal 0.92, against 0.36. The angle was not scored, and the height and the barrier are unchecked. Only six of the listed crystals were compared, and no film of Sb, Bi or a compound.", "properties": {}}, "work_of_adhesion_J_per_m2": 0.85, "work_to_part_J_per_m2": 0.85, "work_to_part_before_sides_relax_J_per_m2": 1.45, "work_to_part_by_PET_MAD_J_per_m2": 0.63, "given_back_as_sides_relax_J_per_m2": {"film": 0.2, "ceramic": 0.4}, "contact_angle_degrees": 36, "metal_surface_energy_J_per_m2": 0.47, "ceramic_surface_energy_mean_of_both_faces_J_per_m2": 1.72, "first_layer_above_highest_ceramic_atom_angstrom": 2.44, "first_layer_to_nearest_ceramic_atom": {"Tl–As": {"least_angstrom": 2.97, "mean_angstrom": 3.18, "film_atoms": 11, "film_atoms_near_the_least": 10, "near_means_within_angstrom": 0.35}, "Tl–B": {"least_angstrom": 2.39, "mean_angstrom": 3.1, "film_atoms": 11, "film_atoms_near_the_least": 4, "near_means_within_angstrom": 0.35}}, "in_the_top_angstrom_of_a_cell_of_the_bare_face": "1 As and 1 B", "area_angstrom2": 112.8, "film_principal_strains": [0.0186, -0.0448], "angle_as_laid_between_film_shortest_in_plane_bond_and_face_shortest_repeat_degrees": 23.0, "k_mesh": [4, 2, 1], "electron_barrier_with_HSE06_edges_eV": 1.46, "ceramic_HSE06_gap_on_its_mesh_eV": 1.84, "barrier_range_over_the_middle_atoms_eV": 0.21, "barrier_definition": "The bulk's HSE06 conduction edge, lined up on the electrostatic potential at the slab's middle atoms, less the slab's r²SCAN+rVV10 Fermi level. The range is the span of those atoms' line-ups. That span is between single sites of a thin, relaxed slab, and isn't the mean's error. In 173 test designs the innermost atoms alone moved the mean by at most about 0.25 eV.", "bulk_HSE06_and_r2SCAN_edges_seconds_on_16_CPUs": 22, "structure_relaxed_by_PET_MAD": {"cell_angstrom": [[3.376, 4.775, 0.0], [-16.881, 9.549, 0.0], [0.0, 0.0, 29.386]], "elements": ["As", "As", "As", "As", "As", "As", "As", "B", "B", "B", "B", "B", "B", "B", "As", "As", "As", "As", "As", "As", "As", "B", "B", "B", "B", "B", "B", "B", "As", "As", "As", "As", "As", "As", "As", "B", "B", "B", "B", "B", "B", "B", "As", "As", "As", "As", "As", "As", "As", "B", "B", "B", "B", "B", "B", "B", "As", "As", "As", "As", "As", "As", "As", "B", "B", "B", "B", "B", "B", "B", "Tl", "Tl", "Tl", "Tl", "Tl", "Tl", "Tl", "Tl", "Tl", "Tl", "Tl", "Tl", "Tl", "Tl", "Tl", "Tl", "Tl", "Tl", "Tl", "Tl", "Tl", "Tl", "Tl", "Tl", "Tl", "Tl", "Tl", "Tl", "Tl", "Tl", "Tl", "Tl", "Tl", "Tl", "Tl", "Tl", "Tl", "Tl", "Tl", "Tl", "Tl", "Tl", "Tl", "Tl"], "positions_angstrom": [[-13.502, 9.353, 5.5], [-10.126, 9.353, 5.5], [-6.75, 4.579, 5.5], [-6.75, 9.353, 5.5], [-3.374, 4.579, 5.5], [-13.502, 14.128, 5.5], [0.002, 4.579, 5.5], [-11.814, 8.393, 6.238], [-8.438, 8.393, 6.238], [-5.061, 3.619, 6.238], [-5.061, 8.393, 6.238], [-1.685, 3.619, 6.238], [-11.814, 13.168, 6.238], [1.691, 3.619, 6.238], [-13.503, 10.791, 7.475], [-10.127, 10.791, 7.475], [-6.751, 6.016, 7.475], [-10.127, 6.016, 7.475], [-3.375, 6.016, 7.475], [0.001, 1.242, 7.475], [0.001, 6.016, 7.475], [-11.815, 11.954, 7.365], [-11.815, 7.179, 7.365], [-5.063, 7.179, 7.365], [-8.439, 7.179, 7.365], [-1.687, 7.179, 7.365], [1.69, 2.405, 7.365], [-1.687, 2.405, 7.365], [-11.816, 13.13, 9.118], [-11.816, 8.356, 9.118], [-5.064, 8.356, 9.118], [-8.44, 8.356, 9.118], [-5.064, 3.581, 9.118], [1.688, 3.581, 9.118], [-1.688, 3.581, 9.118], [-13.504, 9.549, 9.118], [-10.128, 9.549, 9.118], [-6.752, 4.775, 9.118], [-6.752, 9.549, 9.118], [-3.376, 4.775, 9.118], [0.0, 0.0, 9.118], [-0.0, 4.775, 9.118], [-13.503, 10.755, 10.845], [-10.125, 10.736, 10.821], [-6.751, 5.985, 10.842], [-10.126, 5.965, 10.822], [-3.386, 5.971, 10.817], [0.004, 1.206, 10.827], [0.004, 5.994, 10.823], [-11.807, 11.91, 10.808], [-11.815, 7.137, 10.804], [-5.063, 7.154, 10.809], [-8.446, 7.153, 10.824], [-1.697, 7.129, 10.788], [-15.192, 11.929, 10.817], [-1.683, 2.388, 10.836], [-11.818, 13.05, 12.572], [-11.802, 8.284, 12.573], [-5.075, 8.32, 12.57], [-8.444, 8.319, 12.558], [-5.061, 3.491, 12.532], [1.698, 3.565, 12.577], [-1.707, 3.57, 12.607], [-13.501, 9.325, 12.261], [-10.13, 9.472, 12.409], [-6.745, 4.561, 12.261], [-6.761, 9.498, 12.434], [-3.409, 4.69, 12.377], [-13.477, 14.253, 12.393], [-0.014, 4.576, 12.226], [-6.789, 15.424, 14.565], [-6.702, 11.092, 14.413], [-9.829, 16.905, 15.31], [-10.016, 13.736, 15.377], [-15.86, 14.271, 15.546], [-12.97, 15.693, 14.483], [-18.396, 16.376, 15.162], [-15.477, 17.684, 15.6], [-20.705, 18.8, 15.532], [-17.977, 20.285, 14.433], [-20.636, 22.151, 15.412], [-10.057, 11.312, 17.86], [-6.95, 12.606, 17.288], [-12.745, 13.621, 18.281], [-9.605, 14.819, 18.48], [-15.524, 15.805, 18.47], [-12.436, 16.953, 18.146], [-18.322, 18.051, 18.237], [-15.215, 19.361, 18.403], [-21.192, 20.21, 18.449], [-21.425, 16.64, 18.132], [-24.258, 18.914, 18.375], [-7.726, 14.488, 21.128], [-8.034, 11.015, 21.128], [-10.489, 16.658, 21.128], [-10.796, 13.186, 21.128], [-16.627, 14.054, 21.128], [-13.558, 15.356, 21.128], [-19.39, 16.224, 21.128], [-16.32, 17.526, 21.128], [-22.152, 18.394, 21.128], [-19.083, 19.696, 21.128], [-21.845, 21.867, 21.128], [-9.977, 11.305, 23.886], [-6.908, 12.607, 23.886], [-12.74, 13.475, 23.886], [-9.67, 14.777, 23.886], [-15.502, 15.645, 23.886], [-12.433, 16.947, 23.886], [-18.264, 17.815, 23.886], [-15.195, 19.118, 23.886], [-21.026, 19.986, 23.886], [-21.333, 16.513, 23.886], [-24.096, 18.684, 23.886]]}, "structure_relaxed_by_DFT": {"cell_angstrom": [[3.376, 4.775, 0.0], [-16.881, 9.549, 0.0], [0.0, 0.0, 29.386]], "elements": ["As", "As", "As", "As", "As", "As", "As", "B", "B", "B", "B", "B", "B", "B", "As", "As", "As", "As", "As", "As", "As", "B", "B", "B", "B", "B", "B", "B", "As", "As", "As", "As", "As", "As", "As", "B", "B", "B", "B", "B", "B", "B", "As", "As", "As", "As", "As", "As", "As", "B", "B", "B", "B", "B", "B", "B", "As", "As", "As", "As", "As", "As", "As", "B", "B", "B", "B", "B", "B", "B", "Tl", "Tl", "Tl", "Tl", "Tl", "Tl", "Tl", "Tl", "Tl", "Tl", "Tl", "Tl", "Tl", "Tl", "Tl", "Tl", "Tl", "Tl", "Tl", "Tl", "Tl", "Tl", "Tl", "Tl", "Tl", "Tl", "Tl", "Tl", "Tl", "Tl", "Tl", "Tl", "Tl", "Tl", "Tl", "Tl", "Tl", "Tl", "Tl", "Tl", "Tl", "Tl", "Tl", "Tl"], "positions_angstrom": [[-13.502, 9.353, 5.5], [-10.126, 9.353, 5.5], [-6.75, 4.579, 5.5], [-6.75, 9.353, 5.5], [-3.374, 4.579, 5.5], [-13.502, 14.128, 5.5], [0.002, 4.579, 5.5], [-11.814, 8.393, 6.238], [-8.438, 8.393, 6.238], [-5.061, 3.619, 6.238], [-5.061, 8.393, 6.238], [-1.685, 3.619, 6.238], [-11.814, 13.168, 6.238], [1.691, 3.619, 6.238], [-13.503, 10.791, 7.475], [-10.127, 10.791, 7.475], [-6.751, 6.016, 7.475], [-10.127, 6.016, 7.475], [-3.375, 6.016, 7.475], [0.001, 1.242, 7.475], [0.001, 6.016, 7.475], [-11.815, 11.954, 7.365], [-11.815, 7.179, 7.365], [-5.063, 7.179, 7.365], [-8.439, 7.179, 7.365], [-1.687, 7.179, 7.365], [1.69, 2.405, 7.365], [-1.687, 2.405, 7.365], [-11.816, 13.13, 9.118], [-11.816, 8.356, 9.118], [-5.064, 8.356, 9.118], [-8.44, 8.356, 9.118], [-5.064, 3.581, 9.118], [1.688, 3.581, 9.118], [-1.688, 3.581, 9.118], [-13.504, 9.549, 9.118], [-10.128, 9.549, 9.118], [-6.752, 4.775, 9.118], [-6.752, 9.549, 9.118], [-3.376, 4.775, 9.118], [0.0, 0.0, 9.118], [0.0, 4.775, 9.118], [-13.503, 10.754, 10.827], [-10.125, 10.724, 10.818], [-6.752, 5.987, 10.828], [-10.123, 5.954, 10.821], [-3.386, 5.953, 10.817], [0.005, 1.184, 10.825], [0.008, 5.987, 10.813], [-11.803, 11.912, 10.798], [-11.817, 7.13, 10.791], [-5.055, 7.156, 10.802], [-8.445, 7.157, 10.816], [-1.698, 7.117, 10.769], [-15.197, 11.923, 10.803], [-1.674, 2.383, 10.819], [-11.823, 13.054, 12.569], [-11.8, 8.277, 12.561], [-5.075, 8.321, 12.57], [-8.439, 8.321, 12.546], [-5.047, 3.481, 12.507], [1.711, 3.544, 12.568], [-1.704, 3.556, 12.594], [-13.5, 9.317, 12.246], [-10.131, 9.469, 12.429], [-6.736, 4.56, 12.265], [-6.758, 9.521, 12.478], [-3.409, 4.703, 12.419], [-13.477, 14.277, 12.45], [0.001, 4.563, 12.229], [-6.867, 15.452, 14.493], [-6.702, 11.068, 14.413], [-9.914, 16.885, 15.287], [-9.95, 13.689, 15.384], [-16.105, 14.213, 15.405], [-13.083, 15.658, 14.473], [-18.532, 16.385, 15.119], [-15.681, 17.633, 15.571], [-20.758, 18.8, 15.511], [-18.032, 20.236, 14.388], [-20.713, 22.104, 15.359], [-9.948, 11.305, 17.8], [-6.941, 12.683, 17.18], [-12.652, 13.532, 18.171], [-9.546, 14.839, 18.363], [-15.492, 15.699, 18.32], [-12.415, 16.861, 17.903], [-18.309, 18.029, 18.125], [-15.18, 19.348, 18.28], [-21.212, 20.224, 18.347], [-21.419, 16.586, 17.986], [-24.198, 18.927, 18.249], [-7.731, 14.504, 20.965], [-8.038, 11.032, 20.965], [-10.493, 16.675, 20.965], [-10.8, 13.202, 20.965], [-16.632, 14.07, 20.965], [-13.562, 15.372, 20.965], [-19.394, 16.24, 20.965], [-16.325, 17.543, 20.965], [-22.156, 18.411, 20.965], [-19.087, 19.713, 20.965], [-21.849, 21.883, 20.965], [-9.982, 11.321, 23.723], [-6.912, 12.623, 23.723], [-12.744, 13.492, 23.723], [-9.675, 14.794, 23.723], [-15.506, 15.662, 23.723], [-12.437, 16.964, 23.723], [-18.268, 17.832, 23.723], [-15.199, 19.134, 23.723], [-21.031, 20.002, 23.723], [-21.338, 16.53, 23.723], [-24.1, 18.7, 23.723]]}, "run_times": ["search of a film's placings with PET-MAD (114 atoms): 84 s on 16 vCPUs (AMD EPYC).", "r²SCAN+rVV10 relaxation of a slab, 5 runs (44 to 114 atoms): 58 to 629 s each on 16 vCPUs (AMD EPYC, Intel Xeon).", "r²SCAN+rVV10 levels of a slab (114 atoms): 101 s on 16 vCPUs (Intel Xeon)."]}